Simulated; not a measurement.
{"formula": "Li(H2SeO3)(HSeO3)", "space_group": "Pc", "property": "relaxed structure and ground state", "method": {"name": "LDA", "program": "dft", "in_general": "The crystal is relaxed with density functional theory in a plane-wave PAW code, using LDA, the local density approximation, with spin. DFT starts from a learned potential's guess (PET-MAD or PET-OMat) where that lies near the starting structure, and from the starting structure too where the guess goes far. A few collinear magnetic orders are tried wherever a moment survives, and the relaxation keeps the starting symmetry unless such an order lowers it. All this is at 0 K, for perfectly ordered crystals, without zero-point energy, spin–orbit coupling, a Hubbard U or long-range dispersion forces.", "caveats": ["Its PAW files were made for PBE, and in tests two programs' LDA formation energies typically differed by 0.01 eV per atom, and by 0.02 in oxides."]}, "structure": {"cell": {"a": 5.306, "b": 7.647, "c": 6.806, "beta": 122.1}, "sites": [["Li", "2a", 0, 0.2474, 0], ["H", "2a", 0.0331, 0.3864, 0.6233], ["H", "2a", 0.5069, 0.2383, 0.5318], ["H", "2a", 0.9247, 0.1344, 0.3436], ["Se", "2a", 0.3553, 0.0997, 0.7772], ["Se", "2a", 0.6163, 0.3963, 0.2215], ["O", "2a", 0.0841, 0.0225, 0.5137], ["O", "2a", 0.192, 0.2805, 0.8089], ["O", "2a", 0.4075, 0.2911, 0.3021], ["O", "2a", 0.5951, 0.2032, 0.7082], ["O", "2a", 0.8022, 0.221, 0.189], ["O", "2a", 0.9055, 0.4815, 0.484]], "relaxed_in": "LDA", "starting_structure": "a measured one, of the deuterated compound, from the Crystallography Open Database", "before_relaxation": {"space_group": "Pc", "cell": {"a": 5.447, "b": 7.903, "c": 7.148, "beta": 122.41}, "sites": [["Li", "2a", 0, 0.2433, 0], ["H", "2a", 0.0133, 0.3876, 0.6077], ["H", "2a", 0.4988, 0.2275, 0.5542], ["H", "2a", 0.9005, 0.1484, 0.3247], ["Se", "2a", 0.3295, 0.1008, 0.7674], ["Se", "2a", 0.6189, 0.3946, 0.2291], ["O", "2a", 0.0779, 0.0248, 0.519], ["O", "2a", 0.1717, 0.2737, 0.7975], ["O", "2a", 0.4168, 0.2912, 0.299], ["O", "2a", 0.5755, 0.2012, 0.7121], ["O", "2a", 0.8042, 0.2299, 0.1921], ["O", "2a", 0.9005, 0.4781, 0.4757]]}}, "values": {"volume_Å3_per_atom": 9.75, "density_g_per_cm3": 3.75, "formation_energy_eV_per_atom": -1.335, "band_gap_eV": 4.39, "least_direct_gap_eV": 4.39, "magnetic_order": "none"}, "measured": ["Measured at an unlisted temperature: a = 5.447 Å, b = 7.903 Å, c = 7.148 Å and β = 122.41° (Liminga and Tellgren, Acta Crystallographica B 38, 1551, 1982; COD 2107041). That crystal had deuterium in place of hydrogen. The relaxed volume is 9.9% smaller. In the measured cell, the relaxed fractional coordinates put every atom but H within 0.10 Å of its measured place, and every H within 0.20 Å."], "notes_on_the_results": {"notes": ["Relaxed Li(H₂SeO₃)(HSeO₃): space group Pc, 24 atoms in the primitive cell, 9.75 Å³ per atom, 3.75 g/cm³", "Neighbours: Li has 6 O at 2.03 to 2.12 Å [LiO₆ octahedron]. H1, H2 and H3 have 2 O (1 at 1.06 to 1.11 and 1 at 1.32 to 1.42 Å) (173 to 176° apart). Se1 and Se2 have 3 O at 1.68 to 1.76 Å [SeO₃ trigonal pyramid]. O1, O2 and O3 have 1 H at 1.32 to 1.42 Å, 1 Se at 1.68 to 1.71 Å and 1 Li at 2.05 to 2.10 Å. O4, O5 and O6 have 1 H at 1.06 to 1.11 Å, 1 Se at 1.75 to 1.76 Å and 1 Li at 2.03 to 2.12 Å.", "Formation energy: −1.335 eV per atom, from bcc Li (space group Im-3m), H₂ molecules, trigonal Se (space group P3_121) and O₂ molecules.", "Magnetism: no moments survive from a start with parallel spins.", "Band gap (LDA): 4.39 eV, direct, at the zone-boundary point k = (0.5, 0, 0). Here k is in the reciprocal axes of the conventional cell."]}, "run_times": {"this_calculation": ["The learned potential PET-MAD, first guess at the structure, which DFT may not use (24 atoms): 11 s on 4 vCPUs (Intel Xeon).", "LDA single point, 2 runs (24 atoms): 15 s (40 k-points, spin-polarised) and 21 s (168 k-points) on 4 vCPUs (AMD EPYC).", "LDA relaxation (24 atoms, 40 k-points, 10 steps): 27 s on 16 vCPUs (AMD EPYC).", "LDA single point with band energies (24 atoms, 40 k-points, bands at 96 k-points): 10 s on 16 vCPUs (AMD EPYC).", "LDA single point with band energies, 2 runs (24 atoms, 40 k-points): 9 s (bands at 17 k-points) and 9 s (bands at 10 k-points) on 4 vCPUs (AMD EPYC).", "Together these used 14 vCPU-minutes."]}}